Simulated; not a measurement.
{"formula": "Cs3FeCl5", "space_group": "I4/mcm", "property": "magnetic ground state among collinear orders", "method": {"name": "r²SCAN+U+rVV10 (U = 2.5 eV on Fe)", "program": "dft", "known_error": "On oxides and halides with a U in our tests, it told rightly whether a magnet has a net moment or is an antiferromagnet in 158 of 184, missed measured ordered moments by 0.3 μB on average, and gave an order to 10 of 11 that really have none. Its competing phases and elements may have used any of our builds. Put on one zero, their energies agreed within 0.13 meV per atom in nine of ten, but about one magnetic run in fifty ended in another state."}, "notes": ["The moments are spins alone, and a site's is that within a sphere whose radius is about 0.4 of its atom's shortest bond.", "A label such as Cl2 counts that element's sites, in the structure's order.", "In our tests on five chlorides and bromides, the gap in r²SCAN with a U was up to 1.5 eV too narrow."], "caution": "Some of these results are doubtful; see the notes after them.", "structure": {"cell": {"a": 9.036, "c": 14.788}, "sites": [["Cs", "4a", 0, 0, 0.25], ["Cs", "8h", 0.1605, 0.6605, 0], ["Fe", "4b", 0, 0.5, 0.25], ["Cl", "4c", 0, 0, 0], ["Cl", "16l", 0.1438, 0.6438, 0.3447]], "relaxed_in": "r²SCAN+U+rVV10 (U = 2.5 eV on Fe)", "starting_structure": "a calculated one from the Alexandria database"}, "values": {"magnetic_order": "ferromagnetic", "kind_of_order_is_decided_in_this_method": false, "net_moment_μB_per_formula_unit": 4.0, "magnetisation_T": 0.15, "site_moments_μB": {"Fe": 3.48, "Cl2": 0.04}, "list_of_orders": [{"order": "spins opposed in none of the Fe–Fe pairs at 6.39 Å and all at 7.39 Å", "energy_meV_per_magnetic_atom": -0.1}, {"order": "spins opposed in all of the Fe–Fe pairs at 6.39 Å and all at 7.39 Å", "energy_meV_per_magnetic_atom": 0.0}, {"order": "spins opposed in half of the Fe–Fe pairs at 6.39 Å and all at 7.39 Å", "energy_meV_per_magnetic_atom": 0.0}, {"order": "spins opposed in half of the Fe–Fe pairs at 6.39 Å and half at 7.39 Å", "energy_meV_per_magnetic_atom": 0.0}, {"order": "parallel spins", "energy_meV_per_magnetic_atom": 0}]}, "ground_state": {"method": "r²SCAN+U+rVV10", "program": "dft", "energy_above_hull_meV_per_atom": 13}, "notes_on_the_results": {"notes": ["By their coarse meshes of k-points, the list's energies can be several meV off.", "The lowest orders that were compared lie within 1 meV per magnetic atom of each other, so in this method the crystal would order only below about 10 K, if at all, unless other pairs of spins couple more strongly.", "The magnetic order is undecided, since the lowest states are too close to rank with confidence. One of them has opposed spins and no net moment, and the values are for another.", "This is the lowest state found from eight collinear starts. The list's distances and energies, per Fe, are from rougher runs with fewer k-points, on the structure relaxed from parallel spins. The differences below zero are too small for those runs to tell, and the lowest had no final run. The gap depends on the order: in r²SCAN+U+rVV10 and on the same k-points, another state, with opposed spins and no net moment, has a gap that is 0.05 eV wider. The list leaves out further states, from 0.0 up.", "The electrons with a U may settle in several states, and this is the lowest that a search found in this cell. A run that starts from free atoms' orbitals, with high parallel spins, ends instead in another insulating state. That lies 6 meV per atom above the lowest state that a search of the orbitals finds, with both on a starting guess that a learned potential had relaxed and DFT hadn't."]}}